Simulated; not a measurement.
{"formula": "GdCd2", "space_group": "P6/mmm", "property": "Mössbauer parameters", "of": {"nucleus": "155Gd"}, "method": {"name": "r²SCAN", "program": "dft", "known_error": "In our tests its isomer shifts missed 17 measured ones by 0.02 mm/s on average, of a range of 0.7."}, "notes": ["The parameters are for atoms at rest. Velocities are for the γ ray of 86.5 keV. The coupling is eQVzz, for the ground level's tabulated quadrupole moment Q of +1270 mb (Stone, IAEA, INDC(NDS)-0833, 2021).", "The isomer shift is against a source in SmPd₃, from the density at the nucleus by a straight line that is fitted to the measured shifts of 17 sites. Thirteen of those sites are in closely related silicides, and none is in an oxide. In our tests on three metals, Vzz was 0.4 to 1.6 times the measured one.", "Spin–orbit coupling is left out, which can move the gradients at and beside Gd. In our tests it moved some heavy elements' by next to nothing, and Bi's in Bi₂Se₃ by over half.", "The gradients are those of the magnetic state, whose order, uneven filling of the orbitals or slight distortion can give a site a gradient or an asymmetry that the structure's symmetry forbids.", "The remaining notes are on the crystal's structure and ground state.", "r²SCAN can choose the wrong magnetic order in a metal."], "structure": {"cell": {"a": 4.962, "c": 3.464}, "sites": [["Gd", "1a", 0, 0, 0], ["Cd", "2d", "1/3", "2/3", 0.5]], "relaxed_in": "r²SCAN", "starting_structure": "a calculated one from the Materials Project"}, "values": {"sites": {"Gd": {"isomer_shift_mm_per_s": 0.43, "quadrupole_coupling_mm_per_s": -2.75, "Vzz_1e21_V_per_m2": -6.25, "asymmetry": 0, "Vzz_axis": "along c (towards a neighbouring Gd)"}}}, "ground_state": {"method": "r²SCAN", "program": "dft", "energy_above_hull_meV_per_atom": 0, "magnetic_order": "ferromagnetic"}, "notes_on_the_results": {"notes": ["No hyperfine field is given, since in our tests at Eu and Gd its contact part was 3 to 8 times the whole measured field."]}, "run_times": {"this_property": ["r²SCAN single point with electric field gradients (3 atoms, 16,928 k-points, spin-polarised): 51 s on 16 vCPUs (AMD EPYC).", "r²SCAN single point with electric field gradients (3 atoms, 6,936 k-points, spin-polarised): 50 s on 4 vCPUs (AMD EPYC).", "Together these used 17 vCPU-minutes."]}}